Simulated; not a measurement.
{"material": "amorphous SiO₂/largely crystalline HfO₂ with an oxide layer of 50% Lu and 50% Tl", "family": "dipole layers between amorphous silica and largely crystalline hafnia", "design": {"dopant": "Tl", "codopant": "Lu", "share": 50}, "added_cations_1e14_per_cm2": {"Lu": 3.63, "Tl": 3.63}, "method": "Learned potentials made this structure. NEP89 quenched the two films, and PET-MAD relaxed them, and then, with every mass set to 25 u, melted the middle of the stack at 5000 K, held it at 3200 K for 4.5 ps, cooled it to 1400 K in 9 ps and then to 100 K, and relaxed it. r²SCAN at 500 eV (PAW, Γ point, dipole correction) then relaxed it for up to 12 steps, towards 0.12 eV/Å. Atoms tagged 0 stayed where the potentials put them, and those tagged 2 moved as one body. The undoped stacks' and crystalline oxides' values were calculated beforehand in the DFT code, with the same PAW files. A threshold shift is the vacuum step of a blank, which is the same stack with a layer of HfO₂, less this stack's.", "check_against_measurements": "This method missed its check: for six elements, differences between mean shifts were 0.32 V off, where 0.25 was allowed and predicting no change gives 0.44. That supports a large change's direction, and not its size. The other quantities are unchecked. No measured shift was compared for Lu. No measured shift was compared for Tl.", "limits": "There is no silicon channel, gate metal or fixed charge, and the layer was put at the interface by hand. The potentials have no explicit long-range electrostatics. PET-MAD's energies favour large dipoles more than r²SCAN's do, so it probably exaggerates differences between layers. The slab's free faces can set its gap. The melt's height is fixed by an assumed volume for each oxide, which the added thickness mostly repeats.", "note": "This is one small glass. Its step scatters from glass to glass by 0.6 to 1.2 V, depending on the layer, so only the mean of many is a prediction. A state's shares are as the DFT code divides it among the atoms, and another division would give other shares.", "zero_of_the_shifts": "The blank only adds HfO₂ to HfO₂, which should shift nothing, yet its vacuum step lies 0.26 ± 0.05 V from that of the stack with no layer, for an unknown cause. So the zero of these shifts is unsure by about that much, and those from the blank were mostly more negative than the measured ones.", "threshold_shift_of_all_cells_V": {"mean": -0.734, "standard_error": 0.084, "cells": 125, "mean_from_the_stack_with_no_layer": -0.454}, "r2SCAN": {"vacuum_step_hafnia_less_silica_eV": 0.824, "slab_gap_eV": 2.683, "highest_filled_state_shares": {"O": 0.62, "Si": 0.02, "Hf": 0.01, "Tl": 0.33, "Lu": 0.01}, "lowest_empty_state_shares": {"O": 0.54, "Si": 0.44, "Hf": 0.0, "Tl": 0.02, "Lu": 0.0}, "threshold_shift_V": -2.827, "largest_force_left_eV_per_angstrom": 0.092, "dopants": {"Lu": {"effective_coordination_number": 5.17, "oxygen_bond_angstrom": 2.185, "share_of_its_oxygens_on_Si": 0.41, "share_of_its_oxygens_on_Hf": 0.65}, "Tl": {"effective_coordination_number": 5.42, "oxygen_bond_angstrom": 2.819, "share_of_its_oxygens_on_Si": 0.86, "share_of_its_oxygens_on_Hf": 0.29}}, "Si_O_Si_bridges": 41, "oxygens_on_one_Si": 13, "O_O_bonds": 0}, "structure_from_the_learned_potentials": {"cell_angstrom": [10.5, 10.5, 30.0], "elements": "O O Si O Si Si Si O O O O Si O O O O O O O Si O Si O Si O Si Si O O Si O Si O O O O O Si O O Si O Si Si O O Si O O O O Si Si O O O Si O Si O O O O O O O O Si O Si Si O Hf O O Hf O Hf O O Hf O Hf O O O O O Hf Hf O O Hf O O O O Hf O O Hf O O O O O O O Hf Hf O O O O Hf O Hf O Hf Hf O O Hf Hf Hf O O Hf O O Hf O Hf O O O O Hf O Hf O O O O O Tl O O Tl O Lu Lu O Tl Tl Lu O Lu O O", "tags": "0111000110110110100101010110110110111100010001011111101100011000100111012211111112222121122112112121121111221221212222211222112122222111221121211111111111111111", "positions_angstrom": [[1.367, 3.552, 9.342], [0.125, 5.504, 10.805], [7.294, 5.84, 10.645], [4.717, 0.453, 12.985], [2.68, 0.043, 7.547], [1.785, 3.06, 7.845], [7.221, 2.867, 6.23], [5.775, 8.468, 12.766], [9.219, 0.134, 10.84], [1.906, 1.447, 7.778], [6.926, 0.076, 11.875], [4.894, 7.352, 12.027], [5.672, 4.278, 8.934], [8.322, 6.706, 11.512], [4.258, 6.37, 13.167], [3.459, 10.0, 8.893], [9.975, 9.674, 19.117], [0.466, 3.497, 6.92], [2.461, 7.602, 8.872], [5.303, 2.265, 16.334], [6.526, 1.433, 5.829], [9.933, 6.608, 11.853], [8.234, 2.994, 7.583], [7.666, 0.316, 10.488], [9.153, 5.465, 6.853], [4.191, 6.326, 14.89], [0.346, 1.963, 15.576], [6.089, 9.77, 7.063], [7.297, 1.816, 9.932], [6.046, 10.045, 13.143], [8.081, 5.749, 9.171], [0.015, 9.705, 11.098], [9.339, 3.438, 9.711], [5.876, 3.805, 6.443], [2.654, 2.022, 12.974], [10.34, 8.22, 11.769], [5.831, 6.406, 11.033], [0.217, 3.907, 10.426], [10.291, 7.312, 8.166], [7.688, 7.738, 7.641], [4.943, 3.433, 7.754], [0.147, 1.959, 13.934], [8.811, 6.591, 7.974], [9.366, 3.856, 6.7], [3.839, 0.305, 6.399], [3.84, 8.118, 11.02], [5.399, 0.698, 6.795], [0.562, 2.943, 11.664], [1.795, 2.723, 15.846], [5.671, 6.162, 15.51], [1.766, 4.603, 17.69], [2.015, 4.337, 16.066], [7.713, 3.335, 9.621], [5.242, 8.067, 8.853], [7.273, 4.229, 10.951], [3.285, 4.999, 15.299], [3.756, 8.474, 9.424], [8.5, 3.417, 5.311], [6.584, 8.789, 8.23], [2.897, 0.206, 14.859], [10.093, 6.143, 13.339], [1.533, 9.385, 7.25], [3.312, 3.668, 7.544], [7.314, 9.8, 9.279], [6.714, 10.057, 14.597], [0.505, 9.265, 9.643], [5.182, 1.82, 7.986], [1.085, 1.74, 12.634], [10.058, 2.049, 18.823], [3.715, 1.251, 14.002], [1.046, 8.33, 8.429], [0.953, 0.226, 11.97], [8.4, 9.602, 23.155], [4.902, 0.537, 24.682], [8.538, 7.103, 20.526], [10.369, 5.817, 17.216], [1.181, 4.572, 20.901], [5.092, 3.482, 19.294], [5.084, 4.718, 20.966], [6.47, 5.088, 18.829], [10.097, 0.732, 20.548], [10.148, 5.469, 22.873], [1.396, 4.35, 23.159], [3.15, 0.214, 22.87], [3.149, 5.461, 22.864], [3.121, 2.716, 19.32], [10.15, 0.219, 22.862], [8.328, 9.9, 21.096], [1.191, 3.316, 19.334], [6.65, 6.937, 24.255], [1.398, 0.536, 24.683], [5.245, 8.688, 17.337], [4.823, 8.94, 19.358], [1.396, 2.978, 24.633], [4.998, 1.96, 20.697], [6.97, 2.141, 16.476], [4.895, 2.979, 24.637], [8.434, 3.212, 17.881], [3.148, 2.935, 22.677], [6.332, 7.565, 19.52], [6.815, 1.067, 20.741], [8.397, 5.789, 24.689], [0.368, 6.932, 19.11], [0.69, 5.103, 15.54], [8.313, 4.684, 21.069], [1.389, 9.786, 21.008], [10.149, 8.192, 22.676], [6.649, 8.19, 22.672], [6.716, 5.886, 20.679], [10.15, 6.939, 24.261], [4.899, 5.788, 24.678], [1.639, 8.857, 17.488], [10.15, 2.943, 22.675], [8.568, 1.828, 21.02], [3.15, 6.934, 24.252], [3.149, 8.187, 22.668], [10.151, 1.686, 24.257], [6.651, 0.218, 22.865], [6.65, 1.684, 24.26], [3.2, 1.013, 20.658], [6.714, 10.263, 19.099], [8.401, 0.536, 24.683], [1.399, 9.601, 23.154], [3.15, 1.684, 24.261], [10.014, 5.709, 20.596], [6.926, 2.515, 19.131], [8.399, 8.231, 24.628], [1.678, 8.521, 19.438], [4.899, 8.229, 24.626], [8.401, 2.978, 24.63], [4.899, 4.346, 23.158], [6.65, 5.465, 22.867], [8.4, 4.353, 23.16], [3.212, 10.256, 19.057], [4.82, 0.779, 16.839], [1.301, 1.788, 20.74], [1.402, 8.229, 24.627], [4.901, 9.6, 23.154], [4.898, 9.988, 21.08], [8.135, 8.749, 19.492], [1.402, 5.788, 24.684], [9.856, 4.539, 18.914], [6.644, 2.939, 22.68], [8.412, 5.187, 16.955], [4.815, 3.467, 17.271], [8.643, 4.075, 14.224], [9.648, 2.833, 16.264], [0.208, 0.457, 16.021], [1.231, 7.982, 14.253], [4.679, 2.337, 14.791], [6.628, 6.613, 17.31], [6.675, 10.27, 16.752], [8.015, 8.566, 17.431], [8.078, 7.423, 14.431], [4.526, 3.683, 11.419], [10.155, 9.306, 17.017], [3.486, 7.685, 15.357], [3.384, 9.534, 16.491], [3.391, 7.615, 19.592], [10.065, 7.428, 16.181]]}, "structure_after_r2SCAN": {"cell_angstrom": [10.5, 10.5, 30.0], "elements": "O O Si O Si Si Si O O O O Si O O O O O O O Si O Si O Si O Si Si O O Si O Si O O O O O Si O O Si O Si Si O O Si O O O O Si Si O O O Si O Si O O O O O O O O Si O Si Si O Hf O O Hf O Hf O O Hf O Hf O O O O O Hf Hf O O Hf O O O O Hf O O Hf O O O O O O O Hf Hf O O O O Hf O Hf O Hf Hf O O Hf Hf Hf O O Hf O O Hf O Hf O O O O Hf O Hf O O O O O Tl O O Tl O Lu Lu O Tl Tl Lu O Lu O O", "tags": "0111000110110110100101010110110110111100010001011111101100011000100111012211111112222121122112112121121111221221212222211222112122222111221121211111111111111111", "positions_angstrom": [[1.367, 3.552, 9.342], [0.116, 5.491, 10.781], [7.276, 5.842, 10.638], [4.688, 0.407, 12.916], [2.68, 0.043, 7.547], [1.785, 3.06, 7.845], [7.221, 2.867, 6.23], [5.734, 8.436, 12.78], [9.215, 0.13, 10.82], [1.906, 1.447, 7.778], [6.929, 0.026, 11.873], [4.875, 7.334, 12.015], [5.672, 4.278, 8.934], [8.309, 6.716, 11.482], [4.236, 6.308, 13.12], [3.459, 10.0, 8.893], [9.957, 9.506, 19.033], [0.466, 3.497, 6.92], [2.461, 7.602, 8.872], [5.301, 2.175, 16.266], [6.526, 1.433, 5.829], [9.911, 6.584, 11.838], [8.234, 2.994, 7.583], [7.658, 0.308, 10.496], [9.153, 5.465, 6.853], [4.183, 6.202, 14.855], [0.271, 1.902, 15.548], [6.089, 9.77, 7.063], [7.281, 1.805, 9.951], [6.024, 10.012, 13.126], [8.081, 5.749, 9.171], [-0.004, 9.688, 11.098], [9.305, 3.438, 9.714], [5.876, 3.805, 6.443], [2.612, 1.966, 12.984], [10.311, 8.2, 11.743], [5.82, 6.424, 11.013], [0.197, 3.892, 10.42], [10.291, 7.312, 8.166], [7.688, 7.738, 7.641], [4.943, 3.433, 7.754], [0.075, 1.935, 13.902], [8.811, 6.591, 7.974], [9.366, 3.856, 6.7], [3.839, 0.305, 6.399], [3.827, 8.12, 11.014], [5.399, 0.698, 6.795], [0.551, 2.908, 11.636], [1.77, 2.57, 15.802], [5.677, 5.993, 15.417], [1.776, 4.454, 17.608], [2.024, 4.188, 15.991], [7.668, 3.334, 9.665], [5.242, 8.067, 8.853], [7.25, 4.243, 10.972], [3.29, 4.849, 15.196], [3.756, 8.474, 9.424], [8.5, 3.417, 5.311], [6.584, 8.789, 8.23], [2.892, 0.059, 14.802], [10.058, 6.086, 13.309], [1.533, 9.385, 7.25], [3.312, 3.668, 7.544], [7.314, 9.8, 9.279], [6.689, 10.056, 14.57], [0.505, 9.265, 9.643], [5.182, 1.82, 7.986], [1.038, 1.714, 12.628], [9.952, 1.911, 18.8], [3.675, 1.141, 13.968], [1.046, 8.33, 8.429], [0.931, 0.202, 11.969], [8.411, 9.308, 23.05], [4.913, 0.243, 24.577], [8.529, 6.857, 20.422], [10.386, 5.672, 17.102], [1.188, 4.336, 20.789], [5.075, 3.204, 19.234], [5.108, 4.486, 20.814], [6.714, 4.727, 18.718], [10.063, 0.537, 20.493], [10.158, 5.176, 22.769], [1.406, 4.057, 23.054], [3.161, -0.08, 22.766], [3.159, 5.167, 22.759], [3.111, 2.465, 19.212], [10.161, -0.075, 22.758], [8.33, 9.626, 21.003], [1.184, 3.109, 19.223], [6.661, 6.643, 24.151], [1.409, 0.242, 24.579], [5.264, 8.561, 17.242], [4.845, 8.676, 19.271], [1.406, 2.684, 24.528], [4.963, 1.699, 20.632], [6.957, 2.088, 16.388], [4.906, 2.685, 24.532], [8.356, 3.126, 17.928], [3.158, 2.641, 22.572], [6.332, 7.253, 19.371], [6.775, 0.786, 20.687], [8.408, 5.496, 24.585], [0.38, 6.768, 19.032], [0.714, 4.951, 15.433], [8.375, 4.428, 20.972], [1.432, 9.564, 20.903], [10.159, 7.898, 22.572], [6.66, 7.897, 22.568], [6.781, 5.604, 20.577], [10.16, 6.646, 24.156], [4.91, 5.494, 24.574], [1.628, 8.747, 17.393], [10.161, 2.649, 22.571], [8.513, 1.562, 20.991], [3.161, 6.64, 24.147], [3.16, 7.893, 22.563], [10.162, 1.392, 24.152], [6.662, -0.076, 22.76], [6.661, 1.39, 24.156], [3.167, 0.76, 20.572], [6.714, 9.987, 19.033], [8.411, 0.242, 24.578], [1.41, 9.307, 23.05], [3.16, 1.39, 24.156], [10.047, 5.518, 20.525], [6.885, 2.2, 19.059], [8.41, 7.937, 24.524], [1.702, 8.326, 19.322], [4.909, 7.935, 24.521], [8.412, 2.684, 24.526], [4.91, 4.052, 23.053], [6.661, 5.172, 22.762], [8.41, 4.059, 23.056], [3.266, 10.025, 18.94], [4.829, 0.692, 16.785], [1.288, 1.568, 20.604], [1.412, 7.936, 24.522], [4.911, 9.306, 23.05], [4.919, 9.707, 20.985], [8.161, 8.51, 19.392], [1.412, 5.495, 24.58], [9.858, 4.413, 18.805], [6.655, 2.645, 22.575], [8.426, 5.157, 16.796], [4.792, 3.364, 17.212], [8.492, 3.973, 14.303], [9.628, 2.806, 16.27], [0.095, 0.381, 15.939], [1.304, 7.874, 14.174], [4.636, 2.247, 14.734], [6.656, 6.408, 17.229], [6.679, 10.15, 16.736], [8.031, 8.374, 17.318], [8.171, 7.396, 14.421], [4.487, 3.754, 11.924], [10.152, 9.187, 16.935], [3.479, 7.541, 15.358], [3.409, 9.438, 16.483], [3.384, 7.376, 19.452], [10.173, 7.311, 16.073]]}, "run_times": ["melt and quench of 2 cells with the learned potential PET-MAD, 64 runs (160 atoms): 1,968 to 5,215 s each on 4 vCPUs (AMD EPYC, Intel Xeon).", "r²SCAN relaxation, 125 runs (160 atoms): 128 to 1,288 s each on 16 vCPUs (AMD EPYC, Intel Xeon).", "HSE06 single point, 4 runs (160 atoms): 514 to 918 s each on 16 vCPUs (AMD EPYC, Intel Xeon)."]}